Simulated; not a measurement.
{"material": "5 layers of WSe₂, stacked as AbA CaC BcB CaC AcA", "series": ["5 layers of WSe₂: the stacking changes"], "method": "Plane-wave PAW DFT in VASP, with static nuclei and a dipole correction, for a free-standing stack. It's relaxed in r²SCAN+rVV10 at 380 eV and 12×12 k-points, and again in each of rev-vdW-DF2, optB86b-vdW and LDA, on that method's own lattice. The lattice is the lone layer's. HSE06-D3(BJ) gives single points on the r²SCAN+rVV10 structures, at 350 eV and 6×6 k-points. Levels are generalised Kohn–Sham ones, on the mesh and the lines of symmetry, or for HSE06 on its mesh and at the main method's edges and valleys. Spin–orbit coupling is left out unless it's named, and starts with spin were tried in r²SCAN+rVV10. Each layer's type of structure is assumed, and it may never have been made in that form. The stacking is chosen, and keeps its threefold symmetry. It needn't be the lowest. The FFT grids are set by hand, so that compared runs share them, and VASP warns wherever one is under its accurate size.", "definitions": "A stacking's letters are its planes' sites from the bottom, with capitals for the anions and a space between layers. Two layers are parallel if the sites run the same way from the first plane of each to its second. The binding energy is against the layers alone on the same lattice, per area of one interface, and a spacing is between the facing planes of atoms. The potential's step is the electrostatic potential in the vacuum above less that below, and so is positive where the dipole points up. An electron's vacuum level is that much higher below than above. The polarisation is the dipole per area, which is ε₀ times the step. The moved electrons are those that cross the middle of a gap as the layers are put together.", "known_errors": ["Against measurements, r²SCAN+rVV10's mean absolute error, as a share of their mean, is 16% for the steps of BN's and four dichalcogenides' parallel stacks of 2 to 6 layers (chiefly Wang et al., arXiv:2108.07659, and Cao et al., arXiv:2407.20303; 14 values, mostly too low; 18% in changes between like cases, with 13 of 16 the right way; mark met); 0.3% for hexagonal layers' lattice constants, against their bulk crystals' (11 values, mostly too high; 2.2% in changes between like cases, with 53 of 53 the right way; mark met); 1.6% for the distances between layers' middles, against their bulk crystals' (13 values, mostly too high; 3.4% in changes between like cases, with 67 of 67 the right way; mark met). The marks are our own, and were set beforehand.", "r²SCAN+rVV10's steps are 10% off measured ones in bilayers and 20% in thicker stacks, for BN and dichalcogenides. It puts MoS₂'s above those of WS₂, MoSe₂ and WSe₂, where the one study of all four puts it lowest.", "The LDA has no long-range dispersion. Its binding energies in an early sample of bilayers differ from r²SCAN+rVV10's by 34% (144 cases, mostly below, and 50% at worst).", "Band edges and gaps weren't checked against measurements. These methods' gaps, HSE06's included, are usually under a free layer's quasiparticle gap."], "layers": [{"layer": "WSe₂", "structure": "trigonal prismatic (H)", "r²SCAN+rVV10": {"own_lattice_constant_A": 3.303, "strain_percent": 0.0, "size_of_its_own_step_V": 0.0}}], "each_layer_against_the_one_below": ["parallel", "parallel", "parallel", "antiparallel"], "lattice_constant_A": {"r²SCAN+rVV10": 3.303, "rev-vdW-DF2": 3.299, "optB86b-vdW": 3.297, "LDA": 3.252}, "binding_energy_meV_per_A2": {"r²SCAN+rVV10": 22.04, "LDA": 12.69}, "spacings_from_the_bottom_A": {"r²SCAN+rVV10": [3.279, 3.272, 3.273, 3.265], "rev-vdW-DF2": [3.185, 3.186, 3.187, 3.177], "optB86b-vdW": [3.198, 3.199, 3.199, 3.187], "LDA": [3.08, 3.089, 3.09, 3.064]}, "potential's_step_mV": {"r²SCAN+rVV10": 48.0, "rev-vdW-DF2": 53.3, "optB86b-vdW": 50.8, "LDA": 66.6, "HSE06-D3(BJ)": 45.1}, "methods_agree_on_its_sign": "yes", "polarisation_pC_per_m": {"r²SCAN+rVV10": 0.425, "rev-vdW-DF2": 0.472, "optB86b-vdW": 0.45, "LDA": 0.59, "HSE06-D3(BJ)": 0.399}, "rise_of_the_mean_potential_at_the_atoms_from_each_layer_to_the_next_mV": {"r²SCAN+rVV10": [54.5, 47.9, -47.4, -8.0], "rev-vdW-DF2": [62.0, 52.1, -51.3, -10.8], "rev-vdW-DF2 with spin–orbit coupling": [61.3, 51.4, -50.7, -10.7], "optB86b-vdW": [58.5, 49.6, -48.8, -9.7], "LDA": [77.8, 63.4, -62.0, -14.4], "HSE06": [51.9, 45.1, -44.5, -8.1]}, "electrons_moved_up_across_each_gap_1e12_per_cm2": {"r²SCAN+rVV10": [-1.49, -1.46, 1.46, 0.08]}, "gap_eV": {"r²SCAN+rVV10": 1.245, "rev-vdW-DF2": 1.054, "rev-vdW-DF2 with spin–orbit coupling": 0.893, "optB86b-vdW": 1.08, "LDA": 0.97, "HSE06": 1.638}, "valence_and_conduction_edges_against_the_vacuum_above_eV": {"r²SCAN+rVV10": [-5.079, -3.834], "rev-vdW-DF2": [-5.101, -4.047], "rev-vdW-DF2 with spin–orbit coupling": [-5.032, -4.139], "optB86b-vdW": [-5.064, -3.984], "LDA": [-5.082, -4.112], "HSE06": [-5.253, -3.615]}, "their_places": {"r²SCAN+rVV10": ["Γ, with 9%, 30%, 32%, 23% and 6% on the layers from the bottom", "0.53 of the way from Γ to K, with 5%, 19%, 38%, 27% and 11% on the layers from the bottom"], "rev-vdW-DF2 with spin–orbit coupling": ["K, with 99%, 1%, 0%, 0% and 0% on the layers from the bottom", "0.56 of the way from Γ to K, with 6%, 23%, 43%, 24% and 4% on the layers from the bottom"], "HSE06": ["Γ, with 9%, 29%, 33%, 24% and 6% on the layers from the bottom", "0.53 of the way from Γ to K, with 5%, 20%, 37%, 27% and 11% on the layers from the bottom"]}, "r²SCAN+rVV10_structure": {"cell_A": [[2.8606, -1.6516, 0.0], [2.8606, 1.6516, 0.0], [0.0, 0.0, 44.0]], "fractional_positions": {"Se": "0.0000 0.0000 0.1617; 0.0000 0.0000 0.2375; 0.6667 0.6667 0.3120; 0.6667 0.6667 0.3878; 0.3333 0.3333 0.4621; 0.3333 0.3333 0.5380; 0.6667 0.6667 0.6123; 0.6667 0.6667 0.6881; 0.0000 0.0000 0.7624; 0.0000 0.0000 0.8382", "W": "0.3333 0.3333 0.1996; 0.0000 0.0000 0.3499; 0.6667 0.6667 0.5001; 0.0000 0.0000 0.6502; 0.6667 0.6667 0.8003"}}, "run_times": ["r²SCAN+rVV10 relaxation in VASP, 3 runs (3 atoms): 64 to 112 s each on 8 vCPUs (AMD EPYC).", "r²SCAN+rVV10 relaxation in VASP (15 atoms): 722 s on 16 vCPUs (AMD EPYC).", "r²SCAN+rVV10 single point and bands in VASP (15 atoms): 453 s on 32 vCPUs (AMD EPYC).", "rev-vdW-DF2 relaxation in VASP, 2 runs (3 atoms): 71 to 74 s each on 8 vCPUs (AMD EPYC).", "rev-vdW-DF2 relaxation in VASP (15 atoms): 467 s on 16 vCPUs (AMD EPYC).", "rev-vdW-DF2 single point and bands in VASP (15 atoms): 213 s on 16 vCPUs (AMD EPYC).", "rev-vdW-DF2 single point and bands with spin–orbit coupling in VASP (15 atoms): 814 s on 32 vCPUs (AMD EPYC).", "optB86b-vdW relaxation in VASP, 2 runs (3 atoms): 71 to 81 s each on 8 vCPUs (AMD EPYC, Intel Xeon).", "optB86b-vdW relaxation in VASP (15 atoms): 394 s on 16 vCPUs (Intel Xeon).", "optB86b-vdW single point and bands in VASP (15 atoms): 237 s on 16 vCPUs (Intel Xeon).", "LDA relaxation in VASP, 2 runs (3 atoms): 26 to 29 s each on 8 vCPUs (AMD EPYC).", "LDA relaxation in VASP (15 atoms): 326 s on 16 vCPUs (Intel Xeon).", "LDA single point and bands in VASP (15 atoms): 199 s on 16 vCPUs (Intel Xeon).", "r²SCAN+rVV10 single points with spin in VASP (15 atoms): 1,014 s on 16 vCPUs (AMD EPYC).", "r²SCAN+rVV10 single points of the layers, together and alone, in VASP (15 atoms): 618 s on 16 vCPUs (Intel Xeon).", "HSE06-D3(BJ) single point in VASP (15 atoms): 900 s on 32 vCPUs (AMD EPYC)."]}